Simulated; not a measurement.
{"formula": "Cu3Zn(OH)6Cl2", "space_group": "R-3m", "property": "lattice thermal conductivity", "of": {"temperature_K": 600}, "method": {"name": "the phonons' Boltzmann equation with three-phonon, four-phonon and isotope scattering but none by spins, and wave-like tunnelling between branches, on forces from r²SCAN", "program": "The DFT code, phono3py 4.13 and FourPhonon 1.3, with our own scripts for the force constants", "known_error": "In our tests near 300 K, some in PBEsol, crystals that were too anharmonic for this method or had imaginary modes came out at 0.3 to 4 times the measured value."}, "notes": ["Wavevectors q are in the reciprocal axes of the conventional cell.", "The remaining notes are on the crystal's structure and ground state.", "r²SCAN can choose the wrong magnetic order, or give one to a crystal that really has none."], "caution": "Some of these results are doubtful; see the notes after them.", "values": {"conductivity_W_per_m_K": null}, "structure": {"cell": {"a": 6.863, "c": 13.907}, "sites": [["Cu", "9d", 0.5, 0, 0.5], ["Zn", "3a", 0, 0, 0], ["O", "18h", 0.1265, 0.8735, 0.1067], ["H", "18h", 0.1319, 0.8681, 0.5888], ["Cl", "6c", 0, 0, 0.3112]], "relaxed_in": "r²SCAN", "starting_structure": "a measured one from the Crystallography Open Database"}, "ground_state": {"method": "r²SCAN", "program": "dft", "energy_above_hull_meV_per_atom": 0, "magnetic_order": "antiferromagnetic"}, "notes_on_the_results": {"notes": ["The conductivity isn't settled, since the calculation gives its phonons a mean width of 16.0% of their frequencies, counting none as over 100%, which is too wide for the method, whose limit is 8%. That width may be the method's error, since the crystal has stiff bonds, with phonons up to 3532 cm⁻¹, and where such bonds swing, as in a molecular ion, this method can overstate four-phonon scattering. Without four-phonon scattering, whose calculated rates are unsure once they are so high, the mean width would be 3.7%. The fitted force constants give no imaginary phonon.", "The solution itself came to 3.11 W/(m K), as a mean over directions. That and the figures below may be far off, and count as no values. In our tests, crystals that were too anharmonic mostly came out at 0.4 to 0.9 times their measured conductivities, but CuI at 4 times. The force constants were fitted to the forces in 40 randomly displaced supercells, with Born charges found by perturbation theory with PBEsol+U, on the crystal as relaxed in that, with a U of 7 eV on Cu.", "By direction, the solution came to 2.90 W/(m K) in the plane of a and b, and 3.54 along c.", "The forces are those of the antiferromagnetic state that was calculated, at 0 K. Its spins then have less symmetry than the crystal, so the fit averages the force constants over their domains, and misses the harmonic forces by 0.9%. Heat that the spins carry is left out, and so is their scattering of phonons. That scattering would lower the lattice's part, above all where the spins are disordered. In our test at 300 K, MnF₂, MnO and MnTe, and NiO and Fe₂O₃ with a U, came out at 0.7 to 1.4 times their measured conductivities, but Cr₂O₃ at 3.4 times.", "The heat capacity is 3.14 MJ/(m³ K). In displacements as large as classical thermal motion's, the cubic forces are 28% of the harmonic ones. The strongest bonds set that figure, which says little of a loosely held atom. Over all the modes, most of which carry little heat, the phonons' widths are on average 16.0% of their frequencies, and would be 3.7% without four-phonon scattering. Four-phonon collisions make 19% of the scattering of those that carry the heat.", "Half of the heat is carried by phonons below 55 cm⁻¹, and nine tenths below 121, in a spectrum that reaches 3532 and whose widest gap runs from 980 to 3453. Half is carried by free paths of over 16 nm, in modes that hold 0.64% of the heat capacity. Half is carried by phonons that are faster than 2.9 km/s, and half by those that live longer than 5.0 ps. These medians follow whichever modes still carry the heat, so more scattering can raise them.", "By frequency, 26% of the heat is carried below 40 cm⁻¹, and from there, in steps of 20 cm⁻¹, the shares are 31, 19, 7, 6, 3, 1, 1 and 1%, with 5% above 200. By branch, counted from the lowest at each wavevector, the first 6 carry 27, 31, 24, 2, 2 and 3%, and the other 48 together 11%.", "These are the 8 modes with the largest shares of the heat on this mesh of 441 wavevectors, each with its number of equivalent wavevectors, its frequency, speed and lifetime, and their joint share: branch 3 at q = (1/7, 0, 0), ×6, 43 cm⁻¹, 5.4 km/s, 9.2 ps, 6.3%; branch 1 at q = (1/7, 0, 0), ×6, 21 cm⁻¹, 3.1 km/s, 27 ps, 5.9%; branch 2 at q = (1/7, 0, 1/3), ×6, 27 cm⁻¹, 2.9 km/s, 27 ps, 4.9%; branch 3 at q = (0, 0, 1/3), ×2, 42 cm⁻¹, 5.3 km/s, 17 ps, 4.1%; branch 2 at q = (1/7, 0, 0), ×6, 22 cm⁻¹, 3.2 km/s, 15 ps, 3.7%; branch 1 at q = (0, 1/7, 1/3), ×6, 27 cm⁻¹, 2.7 km/s, 24 ps, 3.6%; branch 3 at q = (0, 1/7, 1/3), ×6, 57 cm⁻¹, 4.8 km/s, 6.3 ps, 3.1%; branch 3 at q = (1/7, 0, 1/3), ×6, 65 cm⁻¹, 5.4 km/s, 4.9 ps, 3.0%. The modes nearest Γ also stand for the longer waves that the mesh misses, so their shares, and those of the lowest frequencies, depend on the mesh. The four-phonon rates are sampled at random, so the lifetime and share of a mode that is scattered mostly that way can be far off.", "It would be 23% higher without four-phonon scattering, the same with one isotope of each element, and the same by relaxation times. Tunnelling between modes gives 28% of it, or 0.87 W/(m K), which is left out of the shares of the heat above. Our own correction for the longest sound waves, which phono3py's mesh samples poorly, gives 12% of the conductivity. In grains of 100 nm, whose walls scatter every phonon, it is 2.62 W/(m K), or 84% as much. That includes 0.87 W/(m K) of tunnelling, which was calculated again with the walls' scattering added to the modes' widths. Of the heat in those grains, tunnelling aside, half is carried below 60 cm⁻¹ and nine tenths below 137, and the lowest three branches carry 77%. With tunnelling, the conductivity within such a grain is 2.51 W/(m K) along a, 2.51 along b and 2.84 along c. Tunnelling isn't calculated again for the mean values without four-phonon scattering and with one isotope of each element, but is held at 0.87 W/(m K).", "By the fitted force constants, the lowest optical mode at Γ is 88 cm⁻¹, with 40% of its kinetic energy on Cu, 36% on Zn and 14% on Cl; and the lowest mode of the waves that double the cell, at q = (1/2, 0, 1/2), is 46 cm⁻¹, with 41% of its kinetic energy on Cu, 22% on O, 22% on Zn and 13% on Cl. A mode can be low because its atoms are heavy, so these shares needn't show which atom is held most loosely.", "At 600 K its phonons are strongly damped. Heat then also shifts their frequencies, which is left out, and can change the value by a third or more. The widths and the four-phonon share may be too high, and the conductivity too low, since the crystal has stiff bonds, with phonons up to 3532 cm⁻¹, and where such bonds swing, as in a molecular ion, this method can overstate four-phonon scattering. Hydrogen's zero-point motion is large, and its effect on the force constants is left out. In our test, r²SCAN gave LiH 1.5 times its measured conductivity, and NaH 3 times a pressed pellet's.", "A separate calculation of its harmonic spectrum, by frozen waves, found no imaginary mode at its own wavevectors.", "The remaining notes are on the crystal's structure and ground state.", "Learned potentials relaxed some other structures of this formula and put them higher, and DFT didn't calculate them, so one may still be lower.", "A non-collinear magnetic order, of which none was calculated, is likely to be lower.", "In its magnetic order, a distortion strains the crystal by up to 0.3% and shifts atoms by up to 0.02 Å, which is averaged out in the structure that is given.", "Without a U, the gap in r²SCAN of a compound with moments on an open d shell can be several times too narrow."]}, "run_times": {"this_property": ["Drawing of randomly displaced supercells: 4 s on 4 vCPUs (AMD EPYC).", "r²SCAN single point, 44 runs (spin-polarised): from 28 s (108 atoms, 2×2×2 k-mesh) to 2.1 min (180 atoms, 12 k-points) on 16 vCPUs (AMD EPYC), summing to 39 min.", "PBEsol+U single point, 2 runs (36 atoms, 24 k-points, spin-polarised): 25 to 27 s each on 4 vCPUs (AMD EPYC).", "PBEsol+U single point (36 atoms, 96 k-points, spin-polarised): 22 s on 16 vCPUs (AMD EPYC).", "PBEsol+U search for the lowest filling of the orbitals (36 atoms, 12 k-points, spin-polarised, light settings): 53 s on 4 vCPUs (AMD EPYC).", "PBEsol+U relaxation (36 atoms, 24 k-points, spin-polarised, 7 steps): 19 s on 16 vCPUs (AMD EPYC).", "PBEsol+U single point with band energies, 2 runs (36 atoms, 96 k-points, spin-polarised): 34 s (bands at 33 k-points) and 57 s (bands at 87 k-points) on 16 vCPUs (AMD EPYC).", "PBEsol+U DFPT permittivity and Born charges with their ground state (36 atoms, 40 k-points, further k-points of its own for the field's response, spin-polarised): 60 s on 16 vCPUs (AMD EPYC).", "phono3py and FourPhonon, phonon Boltzmann transport with three-phonon scattering and randomly sampled four-phonon processes, after a fit of force constants to given forces (18 atoms, 441 three-phonon q-points): 3.1 min on 16 vCPUs (AMD EPYC).", "Together these used 12 vCPU-hours."]}}